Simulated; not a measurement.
{"formula": "VTe4", "space_group": "P4/mcc", "property": "magnetocrystalline anisotropy and orbital moments", "method": {"name": "r²SCAN with spin–orbit coupling, in the projected form, by second variation", "program": "dft", "known_error": "Our tests hardly cover such a crystal, and so don't give its error. r²SCAN has no unique form for spins that can tilt. On 60 random magnets with small cells, in the DFT code but with older PAW data and coarser k-meshes, the spin–orbit part in its multicollinear form, which we trust less, differed from the projected form's by a median of 21%, and had the other sign for 6. In the projected form, second variation came within 10% of self-consistent runs for 56 of the 58 of those that had both."}, "notes": ["These values belong to the calculated collinear order, which may well not be the real one, and another order would have others.", "The anisotropy is for 0 K, and includes the dipolar energy. We haven't tested the orbital moments against measurements.", "The remaining notes are on the crystal's structure and ground state.", "r²SCAN+rVV10 can choose the wrong magnetic order, or give one to a crystal that really has none."], "caution": "Some of these results are doubtful; see the notes after them.", "structure": {"cell": {"a": 6.391, "c": 7.184}, "sites": [["V", "2a", 0, 0, 0.25], ["Te", "8m", 0.1408, 0.3173, 0]], "relaxed_in": "r²SCAN+rVV10", "starting_structure": "a calculated one, made by putting other elements into a structure from the Materials Project or the Crystallography Open Database and relaxing it with the learned potential PET-OMat"}, "values": {"anisotropy_constant_MJ_per_m3": 0.21, "anisotropy_energy_meV_per_magnetic_atom": 0.19, "easy_axis": "c", "direction_is_clear_of_the_known_error": null, "orbital_moments_μB": {"spins along c": {"V": 0.001, "Te": -0.002}, "spins along a": {"V": 0.033, "Te": 0.011}}}, "ground_state": {"method": "r²SCAN+rVV10", "program": "dft", "energy_above_hull_meV_per_atom": 86, "magnetic_order": "antiferromagnetic"}, "notes_on_the_results": {"notes": ["In the calculated order, spins are parallel out to 3.59 Å, and opposed in all of the V–V pairs at 6.39 Å and in none at 7.18 Å. The real crystal's pattern can be another.", "These values may be far off, even in sign, since it is an insulator whose V has 1 of one spin's d orbitals, and none of the other's, over 80% full.", "Spin–orbit coupling is added to the collinear state by second variation. In r²SCAN the spin moments within atomic spheres are V ±1.85, Te ±0.09 μB. Without spin–orbit coupling, and on a rough k-mesh, the gap is about 0.4 eV.", "The easy axis comes out as c. Spins at right angles to it, along a, cost 0.191 meV per magnetic atom more, so K = 0.209 MJ/m³, to within about 0.018 from the k-points and their smearing. In our tests on insulators semilocal functionals have missed by as much as this K, so which direction is easiest is in some doubt.", "In meV per magnetic atom, the energy along a less that along c is made of +0.176 from spin–orbit coupling in second variation and +0.016 from the dipolar fields between the atoms (without a sample's shape). Half the change in each element's spin–orbit energy is V −0.032, Te +0.257. That splits what two elements cause together equally between them, and would add up to the first part if second order were exact.", "Orbital moments are means over a site's atoms, projected on orthogonalised (Löwdin) atomic orbitals, in second variation, and positive where parallel to the atom's spin.", "The dipolar part is summed over the spin density of the run without spin–orbit coupling. It leaves out each atom's field on itself, taking an atom to be all the points that lie nearest to it.", "In its projected form, r²SCAN sees the spin density only along the direction that is being tested, so a tilt of the spins away from that direction has no exchange field.", "The finest k-mesh has 972 points, with a smearing of 0.05 eV. The directions are compared by their free energies at that smearing. The PAW data and the cutoff, of 429 eV, are the defaults of the DFT code.", "The remaining notes are on the crystal's structure and ground state.", "Learned potentials relaxed some other structures of this formula and put them higher, and DFT didn't calculate them, so one may still be lower.", "Calculated moments can open a gap as narrow as this crystal's in one that is really a metal, as r²SCAN's do in TaSe₂, though a real gap may also be wider."]}, "run_times": {"this_property": ["r²SCAN single point (20 atoms, 36 k-points, spin-polarised): 13 s on 8 vCPUs (Intel Xeon).", "NumPy and SciPy, dipolar sum over the spin density: 9 s on 8 vCPUs (Intel Xeon).", "r²SCAN single point with force-theorem magnetic anisotropy, continued from the converged state, 2 runs (20 atoms, 36 k-points, spin-polarised): 2.6 min (288-point k-mesh for the non-self-consistent bands) and 4.1 min (972-point k-mesh for the non-self-consistent bands) on 8 vCPUs (Intel Xeon).", "Together these used 56 vCPU-minutes."]}}